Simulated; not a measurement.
{"material": "amorphous SiO₂/largely crystalline HfO₂ with an oxide layer of 75% Nb and 25% Mo", "family": "dipole layers between amorphous silica and largely crystalline hafnia", "design": {"dopant": "Mo", "codopant": "Nb", "share": 75}, "added_cations_1e14_per_cm2": {"Mo": 1.81, "Nb": 5.44}, "method": "Learned potentials made this structure. NEP89 quenched the two films, and PET-MAD relaxed them, and then, with every mass set to 25 u, melted the middle of the stack at 5000 K, held it at 3200 K for 4.5 ps, cooled it to 1400 K in 9 ps and then to 100 K, and relaxed it. r²SCAN at 500 eV (PAW, Γ point, dipole correction) then relaxed it for up to 12 steps, towards 0.12 eV/Å. Atoms tagged 0 stayed where the potentials put them, and those tagged 2 moved as one body. The undoped stacks' and crystalline oxides' values were calculated beforehand in the DFT code, with the same PAW files. A threshold shift is the vacuum step of a blank, which is the same stack with a layer of HfO₂, less this stack's.", "check_against_measurements": "This method missed its check: for six elements, differences between mean shifts were 0.32 V off, where 0.25 was allowed and predicting no change gives 0.44. That supports a large change's direction, and not its size. The other quantities are unchecked. No measured shift was compared for Mo. No measured shift was compared for Nb.", "limits": "There is no silicon channel, gate metal or fixed charge, and the layer was put at the interface by hand. The potentials have no explicit long-range electrostatics. PET-MAD's energies favour large dipoles more than r²SCAN's do, so it probably exaggerates differences between layers. The slab's free faces can set its gap. The melt's height is fixed by an assumed volume for each oxide, which the added thickness mostly repeats.", "note": "This is one small glass. Its step scatters from glass to glass by 0.6 to 1.2 V, depending on the layer, so only the mean of many is a prediction. A state's shares are as the DFT code divides it among the atoms, and another division would give other shares.", "zero_of_the_shifts": "The blank only adds HfO₂ to HfO₂, which should shift nothing, yet its vacuum step lies 0.26 ± 0.05 V from that of the stack with no layer, for an unknown cause. So the zero of these shifts is unsure by about that much, and those from the blank were mostly more negative than the measured ones. This layer's mean shift is negative from the blank and positive from the stack with no layer, so the calculation doesn't show which way it moves a threshold.", "threshold_shift_of_all_cells_V": {"mean": -0.178, "standard_error": 0.065, "cells": 124, "mean_from_the_stack_with_no_layer": 0.084}, "r2SCAN": {"vacuum_step_hafnia_less_silica_eV": -1.607, "slab_gap_eV": 3.142, "highest_filled_state_shares": {"O": 0.95, "Si": 0.02, "Hf": 0.01, "Nb": 0.01, "Mo": 0.0}, "lowest_empty_state_shares": {"O": 0.37, "Si": 0.0, "Hf": 0.05, "Nb": 0.06, "Mo": 0.52}, "threshold_shift_V": 1.06, "largest_force_left_eV_per_angstrom": 0.114, "dopants": {"Mo": {"effective_coordination_number": 3.94, "oxygen_bond_angstrom": 1.787, "share_of_its_oxygens_on_Si": 0.22, "share_of_its_oxygens_on_Hf": 0.33}, "Nb": {"effective_coordination_number": 4.87, "oxygen_bond_angstrom": 1.921, "share_of_its_oxygens_on_Si": 0.25, "share_of_its_oxygens_on_Hf": 0.61}}, "Si_O_Si_bridges": 43, "oxygens_on_one_Si": 11, "O_O_bonds": 0}, "structure_from_the_learned_potentials": {"cell_angstrom": [10.5, 10.5, 30.0], "elements": "O O Si Si O O O O O Si O O O Si Si Si O O Si O Si O O Si O Si O Si O O O O O O O Si Si O Si O Si Si Si O O O Si Si O Si O O O O Si O O Si O O O O O O Si O O O O O Si O Hf O O O O Hf Hf Hf O O O O O Hf O Hf O Hf O O O O Hf Hf O O Hf O O O Hf Hf Hf O O O O Hf O O Hf O O Hf Hf O O O O O O O O Hf O Hf O O O O Hf O O O Hf Hf O Hf O O Hf O Nb Nb Nb O Nb O O O Nb O O O O O O Mo Mo O O O O O O O Nb O O O O", "tags": "01011100010100111110101100111011011000000010000101000001101110110101001122121222111121212111222212121112122211222112112212211112111212212221121211111111111111111111111111111", "positions_angstrom": [[4.548, 9.423, 6.222], [9.731, 3.718, 9.279], [1.286, 8.733, 8.831], [1.497, 1.792, 9.895], [9.817, 4.772, 11.847], [2.956, 1.039, 10.236], [8.358, 1.677, 8.392], [8.595, 7.397, 7.686], [8.01, 4.345, 7.498], [4.55, 6.315, 10.233], [7.079, 8.586, 5.733], [0.462, 1.086, 10.936], [4.397, 6.359, 8.609], [4.321, 5.8, 7.113], [5.722, 8.47, 12.1], [1.501, 0.142, 14.308], [8.881, 8.766, 9.797], [7.623, 3.824, 10.752], [9.004, 4.597, 10.436], [0.946, 1.65, 8.374], [9.363, 7.368, 9.092], [2.76, 8.645, 8.144], [5.81, 1.276, 9.623], [8.899, 4.909, 13.192], [8.089, 6.135, 5.506], [7.242, 4.876, 6.153], [5.341, 7.595, 13.42], [4.28, 1.858, 9.725], [10.049, 10.074, 17.349], [6.336, 0.711, 5.25], [4.831, 7.821, 10.879], [3.183, 5.59, 10.824], [6.229, 2.314, 7.29], [5.804, 5.408, 10.641], [2.438, 3.683, 12.688], [0.662, 1.818, 6.764], [0.393, 9.435, 6.156], [3.767, 2.085, 8.224], [6.037, 2.273, 5.692], [2.039, 2.406, 6.188], [8.977, 3.139, 7.961], [6.831, 1.205, 8.29], [0.767, 10.097, 11.539], [0.237, 0.528, 5.858], [6.647, 10.227, 7.669], [4.456, 2.57, 5.551], [3.451, 2.866, 6.807], [8.511, 9.287, 11.27], [1.895, 8.942, 5.715], [2.912, 4.019, 11.143], [9.952, 2.892, 6.679], [6.951, 3.549, 5.181], [3.434, 4.455, 7.089], [9.718, 8.455, 5.563], [8.378, 7.651, 6.098], [4.266, 3.191, 10.666], [1.738, 3.368, 10.228], [3.227, 8.516, 6.57], [7.945, 0.333, 11.379], [7.362, 5.264, 12.822], [1.766, 10.154, 12.791], [3.613, 6.975, 6.242], [10.318, 7.372, 16.621], [9.367, 6.091, 14.201], [6.135, 9.835, 6.172], [8.808, 6.114, 9.906], [0.512, 7.299, 9.008], [9.921, 9.346, 12.066], [0.296, 9.447, 7.77], [5.799, 5.492, 6.547], [6.406, 4.383, 11.798], [1.441, 9.304, 10.31], [1.509, 0.13, 23.29], [5.344, 8.884, 22.81], [9.098, 5.658, 19.02], [0.14, 0.133, 24.762], [9.221, 7.11, 20.973], [9.346, 1.879, 24.39], [1.508, 7.13, 23.288], [9.346, 8.878, 24.392], [3.845, 4.088, 15.197], [2.385, 7.615, 17.518], [3.471, 9.101, 19.858], [1.009, 8.815, 19.194], [5.389, 7.133, 24.768], [5.23, 5.27, 20.656], [8.2, 0.129, 24.818], [2.538, 7.162, 19.492], [2.62, 1.88, 23.006], [7.976, 3.809, 18.376], [4.033, 1.157, 19.64], [4.952, 4.835, 12.854], [0.141, 7.132, 24.763], [8.2, 3.63, 24.817], [4.093, 8.878, 24.394], [6.757, 7.13, 23.295], [6.669, 5.346, 19.276], [0.093, 5.385, 22.805], [8.526, 0.392, 18.388], [7.868, 1.88, 23.006], [2.97, 6.371, 14.191], [6.23, 0.032, 21.127], [4.639, 4.555, 17.111], [1.508, 3.63, 23.289], [5.264, 8.729, 20.668], [8.2, 7.129, 24.819], [5.389, 0.132, 24.767], [7.869, 5.381, 23.005], [1.613, 9.365, 15.277], [2.554, 3.72, 19.337], [7.871, 8.879, 23.006], [5.389, 3.632, 24.769], [4.093, 5.379, 24.395], [7.718, 1.101, 14.27], [6.555, 3.667, 21.258], [4.093, 1.878, 24.395], [9.438, 2.241, 15.286], [4.152, 3.541, 20.546], [0.094, 8.884, 22.806], [5.342, 5.384, 22.811], [1.231, 7.143, 21.135], [0.14, 3.631, 24.761], [2.948, 3.63, 24.817], [4.08, 6.97, 20.876], [3.17, 3.292, 17.555], [5.703, 1.946, 20.583], [1.374, 5.395, 19.242], [6.758, 0.129, 23.295], [9.415, 0.406, 20.265], [3.933, 5.476, 18.843], [1.387, 1.963, 19.265], [2.948, 0.129, 24.817], [10.398, 5.37, 20.623], [0.093, 1.884, 22.804], [2.622, 8.88, 23.002], [1.314, 0.112, 21.133], [9.345, 5.38, 24.391], [6.757, 3.63, 23.295], [5.342, 1.885, 22.811], [0.034, 2.007, 20.746], [0.767, 3.352, 15.312], [2.947, 7.129, 24.816], [10.213, 8.93, 20.681], [2.621, 5.38, 23.004], [2.472, 0.219, 19.388], [8.847, 6.509, 15.992], [6.807, 1.035, 12.719], [7.032, 10.216, 17.189], [2.395, 3.17, 14.513], [6.203, 2.748, 12.407], [2.319, 10.421, 17.608], [8.923, 2.142, 17.276], [7.824, 7.035, 19.518], [8.703, 4.749, 16.593], [6.08, 8.246, 18.867], [7.215, 1.914, 19.245], [7.523, 8.008, 15.42], [9.373, 3.494, 20.121], [1.256, 3.708, 21.198], [4.624, 6.056, 14.133], [6.491, 8.539, 16.862], [6.238, 3.58, 17.398], [4.915, 8.638, 16.295], [5.531, 10.068, 12.491], [2.649, 1.311, 14.578], [8.886, 3.486, 13.929], [7.332, 8.34, 11.85], [7.581, 6.987, 17.509], [1.09, 8.897, 17.039], [0.065, 0.852, 14.492], [5.391, 5.995, 15.781], [6.603, 7.148, 21.142], [8.584, 8.832, 19.303]]}, "structure_after_r2SCAN": {"cell_angstrom": [10.5, 10.5, 30.0], "elements": "O O Si Si O O O O O Si O O O Si Si Si O O Si O Si O O Si O Si O Si O O O O O O O Si Si O Si O Si Si Si O O O Si Si O Si O O O O Si O O Si O O O O O O Si O O O O O Si O Hf O O O O Hf Hf Hf O O O O O Hf O Hf O Hf O O O O Hf Hf O O Hf O O O Hf Hf Hf O O O O Hf O O Hf O O Hf Hf O O O O O O O O Hf O Hf O O O O Hf O O O Hf Hf O Hf O O Hf O Nb Nb Nb O Nb O O O Nb O O O O O O Mo Mo O O O O O O O Nb O O O O", "tags": "01011100010100111110101100111011011000000010000101000001101110110101001122121222111121212111222212121112122211222112112212211112111212212221121211111111111111111111111111111", "positions_angstrom": [[4.548, 9.423, 6.222], [9.794, 3.736, 9.22], [1.286, 8.733, 8.831], [1.522, 1.787, 9.892], [9.952, 4.737, 11.729], [2.979, 1.03, 10.232], [8.358, 1.677, 8.392], [8.595, 7.397, 7.686], [8.01, 4.345, 7.498], [4.628, 6.288, 10.237], [7.079, 8.586, 5.733], [0.512, 1.089, 10.971], [4.397, 6.359, 8.609], [4.321, 5.8, 7.113], [5.803, 8.416, 12.145], [1.676, -0.044, 14.33], [8.905, 8.769, 9.795], [7.705, 3.798, 10.71], [9.064, 4.6, 10.374], [0.946, 1.65, 8.374], [9.368, 7.372, 9.087], [2.76, 8.645, 8.144], [5.822, 1.249, 9.616], [9.096, 4.706, 13.107], [8.089, 6.135, 5.506], [7.242, 4.876, 6.153], [5.463, 7.503, 13.46], [4.302, 1.838, 9.709], [10.582, 9.614, 17.392], [6.336, 0.711, 5.25], [4.91, 7.784, 10.914], [3.269, 5.566, 10.85], [6.229, 2.314, 7.29], [5.892, 5.386, 10.654], [2.583, 3.598, 12.663], [0.662, 1.818, 6.764], [0.393, 9.435, 6.156], [3.767, 2.085, 8.224], [6.037, 2.273, 5.692], [2.039, 2.406, 6.188], [8.977, 3.139, 7.961], [6.831, 1.205, 8.29], [0.803, 10.084, 11.548], [0.237, 0.528, 5.858], [6.647, 10.227, 7.669], [4.456, 2.57, 5.551], [3.451, 2.866, 6.807], [8.557, 9.262, 11.28], [1.895, 8.942, 5.715], [2.978, 3.991, 11.118], [9.952, 2.892, 6.679], [6.951, 3.549, 5.181], [3.434, 4.455, 7.089], [9.718, 8.455, 5.563], [8.378, 7.651, 6.098], [4.327, 3.177, 10.633], [1.786, 3.364, 10.21], [3.227, 8.516, 6.57], [7.991, 0.302, 11.375], [7.538, 5.108, 12.862], [1.834, 10.059, 12.773], [3.613, 6.975, 6.242], [10.781, 6.927, 16.583], [9.687, 5.78, 14.177], [6.135, 9.835, 6.172], [8.809, 6.12, 9.899], [0.512, 7.299, 9.008], [9.962, 9.331, 12.079], [0.296, 9.447, 7.77], [5.799, 5.492, 6.547], [6.517, 4.331, 11.795], [1.453, 9.311, 10.297], [1.999, -0.408, 23.26], [5.834, 8.346, 22.781], [9.631, 5.139, 18.944], [0.631, -0.404, 24.733], [9.72, 6.557, 20.947], [9.836, 1.342, 24.361], [1.999, 6.592, 23.259], [9.836, 8.34, 24.363], [4.115, 3.798, 15.178], [2.859, 7.15, 17.457], [3.991, 8.574, 19.806], [1.516, 8.306, 19.155], [5.879, 6.595, 24.739], [5.727, 4.749, 20.636], [8.691, -0.408, 24.789], [3.043, 6.643, 19.426], [3.111, 1.342, 22.977], [8.448, 3.306, 18.336], [4.501, 0.644, 19.661], [5.102, 4.781, 12.864], [0.632, 6.595, 24.734], [8.691, 3.092, 24.788], [4.584, 8.341, 24.364], [7.248, 6.592, 23.265], [7.198, 4.815, 19.3], [0.584, 4.848, 22.776], [9.031, -0.07, 18.35], [8.359, 1.342, 22.977], [3.19, 6.18, 14.404], [6.732, -0.499, 21.093], [5.087, 4.077, 17.034], [1.999, 3.092, 23.26], [5.758, 8.201, 20.652], [8.69, 6.591, 24.79], [5.88, -0.406, 24.738], [8.36, 4.843, 22.976], [1.907, 9.123, 15.215], [3.065, 3.172, 19.298], [8.362, 8.341, 22.977], [5.88, 3.094, 24.74], [4.583, 4.842, 24.366], [7.834, 1.021, 14.282], [7.04, 3.134, 21.237], [4.584, 1.341, 24.366], [9.677, 2.172, 15.282], [4.647, 3.03, 20.522], [0.585, 8.346, 22.777], [5.833, 4.847, 22.782], [1.728, 6.623, 21.08], [0.631, 3.093, 24.732], [3.439, 3.093, 24.788], [4.574, 6.445, 20.84], [3.718, 2.74, 17.542], [6.19, 1.418, 20.569], [1.895, 4.856, 19.199], [7.248, -0.409, 23.266], [9.899, -0.114, 20.23], [4.45, 4.97, 18.791], [1.879, 1.432, 19.234], [3.439, -0.408, 24.788], [10.915, 4.837, 20.574], [0.584, 1.347, 22.775], [3.112, 8.342, 22.973], [1.8, -0.427, 21.101], [9.835, 4.842, 24.362], [7.248, 3.092, 23.265], [5.833, 1.347, 22.782], [0.527, 1.485, 20.716], [1.05, 3.187, 15.288], [3.438, 6.592, 24.787], [10.719, 8.395, 20.636], [3.111, 4.842, 22.975], [2.961, -0.318, 19.364], [9.317, 6.033, 16.003], [6.899, 0.986, 12.753], [7.536, 9.694, 17.224], [2.639, 2.977, 14.447], [6.299, 2.696, 12.382], [2.846, 9.912, 17.581], [9.381, 1.68, 17.289], [8.34, 6.503, 19.496], [9.198, 4.158, 16.455], [6.58, 7.701, 18.854], [7.671, 1.44, 19.206], [7.973, 7.522, 15.441], [9.876, 2.975, 20.099], [1.757, 3.174, 21.169], [4.844, 5.933, 14.206], [6.957, 8.036, 16.886], [6.74, 3.17, 17.281], [5.391, 8.234, 16.316], [5.616, 10.006, 12.552], [2.846, 1.117, 14.534], [9.19, 3.233, 13.72], [7.41, 8.29, 11.876], [8.02, 6.406, 17.476], [1.568, 8.457, 16.97], [0.26, 0.659, 14.645], [5.722, 5.648, 15.775], [7.109, 6.633, 21.118], [9.102, 8.283, 19.258]]}, "run_times": ["melt and quench of 2 cells with the learned potential PET-MAD, 64 runs (173 atoms): 2,499 to 8,274 s each on 4 vCPUs (AMD EPYC, Intel Xeon).", "r²SCAN relaxation, 127 runs (173 atoms): 129 to 1,338 s each on 16 vCPUs (AMD EPYC, Intel Xeon).", "HSE06 single point, 4 runs (173 atoms): 445 to 1,099 s each on 16 vCPUs (AMD EPYC, Intel Xeon)."]}